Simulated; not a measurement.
{"formula": "Ti3Sn", "space_group": "Cmcm", "property": "Bader charges", "method": {"name": "r²SCAN, with Bader's analysis of the density", "program": "our DFT code", "known_error": "In our tests on over 100 crystals, our DFT code's and VASP's mean charges of an element differed by 0.01 e in the median, and by about 0.3 e at most, in perchlorates, where our DFT code's match a calculation with all the electrons."}, "notes": ["Sites are numbered by element in the order of the structure's list, and are given only where an element's atoms differ by 0.05 e or more.", "A Bader charge is not an oxidation state: in a salt it's usually smaller, and in an alloy it also counts how the atoms share the space.", "Our own script averages the atoms' charges, and gives any maximum of the density on a bond between two like atoms of a non-metal or metalloid to those atoms.", "Electrons between the atoms, as in an electride, count as an atom's unless the density has a maximum there.", "The values leave out spin–orbit coupling.", "The remaining notes are on the crystal's structure and ground state.", "r²SCAN can give a metal moments that are too large, or that the real one lacks, and can choose the wrong order."], "caution": "The crystal's structure or ground state is in some doubt; see the notes after the results.", "values": {"mean_charges_e": {"Ti": 0.58, "Sn": -1.74}, "charges_of_unlike_sites_e": {"Ti1": 0.63, "Ti2": 0.55}, "mean_basin_volumes_Å3": {"Ti": 14.5, "Sn": 28.5}}, "structure": {"cell": {"a": 6.152, "b": 9.91, "c": 4.728}, "sites": [["Ti", "4c", 0, 0.1392, 0.25], ["Ti", "8g", 0.2408, 0.4086, 0.25], ["Sn", "4c", 0, 0.6675, 0.25]], "relaxed_in": "r²SCAN", "starting_structure": "a calculated one from the Materials Project"}, "ground_state": {"method": "r²SCAN", "program": "our DFT code", "energy_above_hull_meV_per_atom": 0, "magnetic_order": "antiferromagnetic"}, "notes_on_the_results": {"notes": ["The remaining notes are on the crystal's structure and ground state.", "The crystal's relaxation began in space group P6_3/mmc with 8 atoms in the primitive cell, and didn't keep that symmetry.", "Against the structure on which the magnetic orders were first compared, the lowest one's relaxation strains the crystal by up to 4.4% and shifts atoms by up to 0.26 Å."]}, "run_times": {"this_property": ["Our DFT code, r²SCAN single point with Bader charges (16 atoms, 550 k-points, spin-polarised): 89 s on 16 vCPUs (AMD EPYC)."]}}